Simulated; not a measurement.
{"formula": "SrCa2Se3", "space_group": "P-3m1", "property": "point defect", "of": {"defect": "La on Sr's site"}, "method": {"name": "r²SCAN+rVV10 supercell at one k-point, searched from several starting structures in PBEsol, corrected for its size, and set against HSE06's band edges", "program": "VASP 6.6.1, with our DFT code for the band edges and the permittivity, and pydefect 0.10.1 for the correction"}, "notes": ["Charges from +1 to −1 were calculated, in a supercell of 54 atoms whose images lie 12.8 Å apart. There, at one mean-value k-point, away from Γ, VASP relaxed nine defect structures with PBEsol, and then, with r²SCAN+rVV10, the best at each charge that the defect held. A relaxation stops, often at its first step in the second functional, once it is predicted to gain under 4 meV more in the first or 8 meV in the second, and that gain is counted. One that runs out of steps may have up to 50 meV left. The size correction (after Kumagai and Oba) uses a static permittivity of 10.6 to 10.7 by axis.", "The remaining notes are on the crystal's structure and ground state.", "The gap in r²SCAN+rVV10 is typically 20 to 30% too narrow, by our tests."], "caution": "Some of these results are doubtful; see the notes after them.", "values": {"host_band_gap_eV": 2.97, "stable_charges": [1, 0], "transition_levels": [{"charges": "+1/0", "above_valence_band_eV": 2.92, "below_conduction_band_eV": 0.05, "kind": "shallow donor"}], "formation_energy_with_fermi_level_at_valence_band_top_eV": {"+1": -2.23, "0": 0.69}, "formation_energy_with_fermi_level_in_mid_gap_eV": -0.75, "growth_for_these_energies": {"favours_the_defect": "most", "chemical_potentials_from_elements_at_0_K_eV": {"La": 0.0, "Sr": -0.23}, "in_equilibrium_with": ["the phases into which the crystal would decompose, in its place", "solid SrSe from the Materials Project", "solid LaSe from the Materials Project"]}}, "structure": {"cell": {"a": 4.255, "c": 10.437}, "sites": [["Sr", "1a", 0, 0, 0], ["Ca", "2d", "1/3", "2/3", 0.3388], ["Se", "1b", 0, 0, 0.5], ["Se", "2d", "1/3", "2/3", 0.8217]], "relaxed_in": "r²SCAN+rVV10", "starting_structure": "a calculated one from the Open Quantum Materials Database"}, "ground_state": {"method": "r²SCAN+rVV10", "program": "our DFT code", "energy_above_hull_meV_per_atom": 9, "magnetic_order": "none"}, "notes_on_the_results": {"notes": ["Aligned by the mean electrostatic potential, HSE06's valence-band top lies 0.30 eV below r²SCAN+rVV10's, and its conduction-band bottom 0.20 eV above r²SCAN+rVV10's, whose gap is 2.46 eV with the supercell's settings. Unless it is said below, a deep level stays put while those edges move, so its depth changes by that edge's shift.", "The level (+1/0) is shallow: no deeper state of its electron was found by a search that began in PBEsol, and a hydrogen-like model with a calculated band mass of 0.39 free-electron masses binds it by roughly 0.047 eV.", "At a charge of +1, it has 6 Se at 3.00 Å, where Sr had 6 Se at 3.08 Å.", "These energies put the crystal 9 meV per atom above its competing phases of other formulas, which is within the functional's error, so it is taken as level with them, which narrows the chemical potentials' range or fixes them.", "Where La has a partly filled d or f shell, its levels are less sure, since r²SCAN misplaces such a shell. At a charge of −1 the extra electrons spread widely from each of the search's usual starting structures that settled in PBEsol, whose conduction band lies too low. So three distorted starting structures were relaxed again at a k-point where that band lies 0.55 eV higher. None gave a settled structure with those electrons localised in the gap. A DX centre isn't ruled out.", "With the Fermi level less than 2.23 eV above the valence-band top its energy is below zero, so it would form until it had pushed the Fermi level back.", "Only the nearest neighbours are listed, so longer bonds may be left out. HSE06 often makes so wide a gap too narrow, by a few tenths of an eV or, in the widest, by over 2 eV, so levels may lie further from one edge or both than is given, and one just inside the true gap may be missed. The edges' error also passes into the formation energies of charged states, and of those with a shallow or localised carrier."], "on_the_method": {"known_error": "Twenty donors' levels were 0.15 eV from measured ones on average, but the seven deeper than 0.1 eV were 0.4 off and the worst 1.4; formation energies were 0.5 eV off for Schottky and Frenkel pairs, nearly all in halides, and a like calculation of neutral oxygen vacancies was 0.8 eV off."}}, "run_times": {"this_property": ["Our DFT code, r²SCAN single point, 2 runs (6 atoms): 6 s (81 k-points) and 8 s (243 k-points) on 4 vCPUs (AMD EPYC).", "Our DFT code, r²SCAN single point with band energies, 2 runs (6 atoms, 81 k-points): 7 s (bands at 11 k-points) and 13 s (bands at 58 k-points) on 4 vCPUs (AMD EPYC).", "Our DFT code, HSE06 single point with band energies (6 atoms, 81 k-points, bands at 1 k-point): 24 s on 16 vCPUs (AMD EPYC).", "Our DFT code, r²SCAN single point with band energies (6 atoms, 144 k-points, bands at 4 k-points): 8 s on 4 vCPUs (Intel Xeon).", "Our DFT code, r²SCAN DFPT Γ-point phonons, permittivity and Born charges with their ground state (6 atoms, 81 k-points, further k-points of its own for the field's response): 14 s on 16 vCPUs (AMD EPYC).", "pydefect, finite-size charge corrections, 8 runs: 2 to 3 s each on 4 vCPUs, summing to 17 s.", "Its runs, timed or not, include those on the perfect crystal, and any on an element, but not those behind its hull of competing phases."]}}